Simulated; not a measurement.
{"formula": "Li15Si4", "space_group": "I-43d", "property": "electric field gradients and quadrupole couplings", "method": {"name": "r²SCAN", "program": "dft", "known_error": "In our tests on 74 crystals, 83 quadrupole couplings of various elements lay typically 10% from the measured ones, and within 25% four times in five, though small ones can be far off."}, "notes": ["The gradients are for atoms at rest. Vzz is the tensor's principal value of largest size. A coupling is the size of eQVzz/h, for the isotope's tabulated quadrupole moment Q (Stone, IAEA, INDC(NDS)-0833, 2021). A site's number counts its element's sites in the structure's order."], "caution": "Some of these results are doubtful; see the notes after them.", "structure": {"cell": {"a": 10.622}, "sites": [["Li", "12a", 0.375, 0, 0.25], ["Li", "48e", 0.0367, 0.3761, 0.1529], ["Si", "16c", 0.2082, 0.2082, 0.2082]], "relaxed_in": "r²SCAN", "starting_structure": "a measured one from the Crystallography Open Database"}, "values": {"sites": {"Li1": {"Vzz_1e21_V_per_m2": -0.01}, "Li2": {"Vzz_1e21_V_per_m2": 0.23, "asymmetry": 0.32, "Vzz_axis": "at 80° to its shortest bond (to Si)", "isotope": "7Li", "quadrupole_coupling_size_MHz": 0.218, "highest_NQR_line_MHz": 0.111}, "Si": {"Vzz_1e21_V_per_m2": -0.35, "asymmetry": 0.0}}}, "ground_state": {"method": "r²SCAN", "program": "dft", "energy_above_hull_meV_per_atom": 1, "magnetic_order": "none"}, "notes_on_the_results": {"notes": ["At Si, a coarser mesh of k-points may change the gradient by up to a quarter, or by 0.04 × 10²¹ V/m² where it is small.", "At Li1 the asymmetry comes out as 0.00, with Vzz along ⟨100⟩, and 7Li's coupling and highest NQR line as 0.013 and 0.006 MHz. Only Vzz is given as a value, and it shows only that the gradient is near zero, since in a metal so small a one may be mostly the k-mesh's noise."]}, "run_times": {"this_property": ["r²SCAN single point with electric field gradients, 2 runs (38 atoms): 8 s (5×5×5 k-mesh) and 12 s (6×6×6 k-mesh) on 16 vCPUs (AMD EPYC)."]}}